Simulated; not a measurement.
{"formula": "Ag2SbAsTe4", "space_group": "P2/m", "property": "plasma frequency and Fermi velocity", "method": {"name": "r²SCAN+rVV10", "program": "The DFT code and BoltzTraP2 26.3.1", "known_error": "In our tests on 28 metals, its plasma frequencies missed the measured ones by 13% in the median and were mostly too high, most of all in the magnets Fe and FeSn, at 1.7 and 2.6 times the measured."}, "notes": ["BoltzTraP2 interpolated the bands from 275 irreducible k-points. The sums over the Fermi surface are at 300 K, without spin–orbit coupling. The plasma frequency is Drude's, unscreened. All electrons are taken to have one mean free path λ, which isn't calculated. Correlations that make electrons heavier are left out."], "structure": {"cell": {"a": 7.266, "b": 4.238, "c": 7.316, "beta": 109.84}, "sites": [["Ag", "1a", 0, 0, 0], ["Ag", "1f", 0, 0.5, 0.5], ["Sb", "1e", 0.5, 0.5, 0], ["As", "1g", 0.5, 0, 0.5], ["Te", "2m", 0.2431, 0, 0.7387], ["Te", "2n", 0.2493, 0.5, 0.2582]], "relaxed_in": "r²SCAN+rVV10", "starting_structure": "a calculated one from the Alexandria database"}, "values": {"plasma_frequency_eV": 3.16, "rms_fermi_velocity_1e5_m_per_s": 5.7, "resistivity_times_mean_free_path_1e-16_ohm_m2": 31.3, "lowest_plasma_frequency_eV": 3.07, "highest_plasma_frequency_eV": 3.28, "resistivity_times_mean_free_path_along_best_axis_1e-16_ohm_m2": 30.2, "resistivity_times_mean_free_path_along_worst_axis_1e-16_ohm_m2": 32.7}, "ground_state": {"method": "r²SCAN+rVV10", "program": "dft", "energy_above_hull_meV_per_atom": 29, "magnetic_order": "none"}, "notes_on_the_results": {"notes": ["The plasma frequency is 3.28 eV at 15° from a, 3.14 along b and 3.07 at 15° from the normal to the ab plane, with a root mean square of 3.16. On their own k-mesh, these sums have 0.31 states per eV and atom at the Fermi level.", "The resistivity times λ is 30.2 × 10⁻¹⁶ Ω m² at 14° from [10−1], 31.2 along b and 32.7 at 14° from [101], with a harmonic mean of 31.3."]}, "run_times": {"this_property": ["r²SCAN+rVV10 single point with band energies, 3 runs (8 atoms, 224 k-points): from 9 s (bands at 104 k-points) to 13 s (bands at 320 k-points) on 16 vCPUs (AMD EPYC), summing to 34 s.", "BoltzTraP2, band interpolation and Boltzmann transport, 2 runs (8 atoms, 5 bands): 9 s (104 irreducible k-points) and 10 s (275 irreducible k-points) on 4 vCPUs (AMD EPYC).", "Together these used 10 vCPU-minutes."]}}